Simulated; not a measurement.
{"material": "amorphous As₂₅Se₇₀S₅", "nominal_atomic_percent": {"As": 25.0, "S": 5.0, "Se": 70.0}, "how_its_cells_were_made": "A learned potential (a NEP) cooled 6 melts of about 100 atoms (starting temperature 1200 K) at 0.7 K/ps, under 0.3 GPa, and another, PET-MAD, annealed them. VASP, in r²SCAN+rVV10 without spin, then relaxed each glass's atoms and volume at 0 K. The melts were cooled under a load, which was chosen to bring six trial glasses near their measured densities. So fast a quench leaves more disorder than a real glass has, and the composition may really crystallise or unmix.", "cell": "Number 4 of 6. One cell's values scatter about the glass's.", "atoms_in_the_cell": {"As": 26, "S": 5, "Se": 72}, "structure": {"method": "A learned potential's quench, last relaxed in r²SCAN+rVV10 by our DFT code.", "cubic_cell_side_angstrom": 14.541, "positions_angstrom": {"As": [[5.75, 1.74, 1.63], [2.39, 4.22, 7.34], [10.77, 2.48, 9.89], [14.24, 2.28, 1.25], [14.06, 4.53, 8.91], [6.57, 5.87, 8.33], [1.37, 9.99, 10.5], [0.93, 1.57, 10.73], [8.28, 10.16, 11.67], [8.88, 12.27, 13.46], [6.68, 5.06, 1.65], [8.2, 0.01, 8.54], [2.95, 11.86, 5.94], [7.2, 6.99, 5.08], [14.51, 13.05, 9.9], [11.58, 11.42, 0.55], [5.3, 2.11, 7.31], [9.08, 14.32, 1.85], [0.57, 12.55, 1.84], [11.56, 4.75, 2.04], [11.02, 11.55, 5.16], [2.56, 12.14, 13.43], [9.66, 5.05, 13.35], [11.04, 7.16, 6.14], [2.63, 0.17, 7.93], [6.3, 10.46, 9.01]], "S": [[1.19, 5.92, 8.28], [11.07, 12.8, 13.33], [5.97, 10.77, 0.08], [9.12, 12.57, 7.77], [14.04, 13.29, 14.5]], "Se": [[9.61, 7.05, 0.22], [1.83, 10.82, 0.78], [2.97, 6.52, 4.38], [13.36, 0.34, 10.94], [7.82, 14.23, 14.34], [0.48, 2.73, 7.58], [5.38, 10.1, 3.76], [4.37, 3.38, 13.29], [10.45, 6.77, 10.38], [1.28, 8.17, 4.24], [3.84, 1.08, 12.78], [6.89, 0.47, 6.57], [12.13, 9.55, 13.61], [3.47, 1.26, 5.92], [9.78, 3.01, 5.13], [7.49, 11.3, 7.07], [0.88, 5.44, 1.73], [4.88, 12.26, 4.44], [2.36, 14.21, 1.85], [4.9, 12.61, 13.96], [1.89, 4.55, 4.97], [14.26, 11.73, 6.66], [6.2, 5.05, 5.89], [4.4, 6.97, 7.99], [5.4, 9.06, 5.89], [5.62, 4.39, 9.84], [1.55, 1.08, 13.03], [12.15, 9.94, 3.69], [10.62, 8.18, 3.96], [8.95, 4.07, 9.43], [7.46, 2.82, 10.77], [2.74, 6.78, 11.47], [11.85, 7.72, 0.5], [9.2, 11.03, 0.93], [11.77, 8.73, 10.4], [12.82, 0.34, 0.93], [7.95, 13.27, 3.75], [1.29, 1.46, 2.94], [3.87, 7.57, 0.68], [12.73, 2.9, 3.04], [12.8, 12.47, 8.3], [6.49, 2.78, 14.06], [11.67, 13.45, 3.84], [6.42, 9.31, 13.02], [3.88, 12.64, 7.99], [0.35, 13.74, 5.44], [10.82, 3.43, 0.19], [6.59, 7.2, 2.83], [7.75, 8.67, 9.8], [14.21, 11.33, 11.57], [12.64, 5.39, 5.7], [10.34, 0.96, 7.99], [5.52, 6.14, 14.33], [11.41, 3.78, 6.81], [12.52, 8.93, 6.74], [13.39, 8.16, 8.79], [4.23, 1.31, 9.35], [12.79, 0.21, 5.42], [9.66, 4.81, 3.72], [14.18, 6.99, 2.91], [4.14, 8.02, 10.12], [7.98, 1.82, 2.56], [7.11, 12.01, 10.67], [9.66, 1.48, 11.66], [3.02, 9.55, 6.33], [8.86, 11.16, 4.04], [3.31, 10.53, 11.84], [0.28, 3.8, 11.17], [1.83, 6.69, 14.51], [0.61, 7.88, 11.48], [11.56, 5.39, 11.96], [4.97, 3.74, 2.73]]}}, "density": {"method": "The volume that VASP's r²SCAN+rVV10 gave after the learned potential's quench.", "known_error": "It was about 4% under the measured density in 32 chalcogenide glasses and films.", "g_per_cm3": 4.21}, "thermal_conductivity": {"method": "Calculated by the harmonic theory of Allen and Feldman, in r²SCAN+rVV10 without spin, by our plane-wave PAW DFT code. That relaxed the cell's atoms again at its volume, to 0.003 eV/Å, and found its force constants by perturbation theory, at 300 eV and Γ. They were interpolated to 4×4×4 wavevectors. The long-ranged forces of the Born charges are left out in this cell, where the filled and empty levels at that k-point, which may be a defect's, lie within 0.5 eV, and the levels there are smeared by 0.05 eV. A mode's diffusivity sums its couplings to the others by the heat flux, and we gave that sum's delta function a Gaussian's standard deviation of 0.37 meV, which is four spacings of the lower half of the modes. The modes have Bose–Einstein statistics, and the structure is frozen at every temperature. Anharmonicity, the long free paths of sound waves, any electrons' heat and a film's interfaces are left out.", "known_error": "It usually reads low, and it failed its check on changes. For about 35 chalcogenide glasses and films at room temperature, it gave a median of about 0.75 of the measured value, and 0.6 to 1.15 for eight in ten. Most bulk selenides read about 0.7, as did Ge₂Sb₂Te₅, the best-measured film, while one laboratory's films and two Te-rich glasses mostly read high. It followed the changes among bulk Ge–Ga–Se glasses, but among like tellurides it did worse than assuming none. Other temperatures are unchecked, and many such glasses soften or crystallise below 600 K.", "at_300_k_w_per_m_k": 0.134, "along_x_y_and_z_at_300_k_w_per_m_k": [0.111, 0.152, 0.139], "by_temperature_w_per_m_k": {"100 K": 0.124, "150 K": 0.129, "200 K": 0.132, "250 K": 0.133, "300 K": 0.134, "400 K": 0.135, "500 K": 0.135, "600 K": 0.135}}, "run_times": ["r²SCAN+rVV10 relaxation, perturbation theory and Allen–Feldman sums in our DFT code (103 atoms): 1,168 s on 16 vCPUs (AMD EPYC)."]}